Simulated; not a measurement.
{"material": "amorphous Zr₀.₇La₀.₃O₁.₈₅ on In₂AsP", "family": "amorphous insulators on silicon, germanium and other cubic channels", "design": {"channel": "In2AsP", "host": "Zr", "guest": "La", "share": 0.3, "nitrogen": 0}, "what": "one periodic stack of amorphous Zr₀.₇La₀.₃O₁.₈₅ and In₂AsP(001), with two interfaces", "formula": "In48La14Zr33As20O99P20", "method": "A stack is periodic, with two abrupt interfaces on In₂AsP(001), and has no native oxide, interlayer, hydrogen or fixed charge. Both of the channel's faces end in In. The insulator has just enough extra anions to take the electrons of the faces' cut bonds. The channel is an unstrained, ordered cell of eight atoms, and not a random alloy. The insulator was melted and quenched between the faces by the learned potential PET-MAD, with every mass set to 25 u, under restraints that keep the channel whole, its back bonds free of anions, the anions apart and the film unpolarised. Then r²SCAN relaxed it for up to about eight steps at one k-point, with the channel's inner planes held, and lined up the two sides by the potentials at their atoms. The insulator's edges are medians over 6 cells of the glass alone, which PET-MAD quenched and r²SCAN relaxed. They are from PBE0 with 1/ε∞ of exact exchange, in one snapshot of PET-MAD's zero-point and 300 K vibrations. The channel's edges are HSE06's at r²SCAN's lattice, with the valence edge raised as spin–orbit coupling raises r²SCAN's. The code is our DFT code, but for the channel's lattice and spin–orbit shift and the glass's ε∞, which are VASP's.", "check_against_measurements": {"summary": "This method failed its check, against internal photoemission from one group on 12 channels and photoemission from seven groups on silicon. Between channels, a change in the insulator's conduction edge over the channel's valence edge was 0.68 eV off (root mean square), where 0.5 was allowed and predicting no change gives 0.70. A change of insulator was 0.69 eV off for electrons, against 0.64, and 0.87 for holes, against 0.92. Without silica, both were about twice as far off as predicting no change. Against internal photoemission, the conduction edges of insulators other than silica lay 0.5 eV too low on silicon, on average, and 0.5 eV too high on germanium. Barriers for holes were 0.7 eV too high on average, and Al₂O₃'s and HfO₂'s on silicon 0.9 to 2.3 eV too high. Nine of the alloy channels weren't compared, SiGe among them. The channel's gap, which the barrier for electrons subtracts, is unchecked, as are the density, the permittivity and the bonds.", "properties": {}}, "caveats": ["The potential feels no long-range field, and it sets where the ions near the interface end up, and so the interface's dipole. Melting eight pairs again in r²SCAN moved their mean barriers by up to 0.7 eV, and the standard errors leave that out.", "A stack has a gap if r²SCAN gives it over 0.3 eV at its one k-point. The others are averaged in, and the mean is unsound if they are the majority.", "By our own rule, a cell is partly crystallised if its cations' strongest Bragg peak is over half a perfect crystal's. Glassy ones have 0.15 to 0.4 of it, and some lie between.", "The hybrid's gaps of these glasses can miss those of real films by about 2 eV either way. Silica's is 9.9 eV against a measured 8.9 (Afanas'ev and Stesmans, 2000)."], "this_stack": {"electron_barrier_ev": 2.514, "hole_barrier_ev": 2.473, "r2scan_gap_at_one_k_point_ev": 1.385}, "mean_of_all_stacks": {"electron_barrier_ev": 2.724, "hole_barrier_ev": 2.262, "percent_with_a_gap": 100.0}, "partly_crystallised": false, "strongest_bragg_peak_of_the_cations": 0.229, "mean_atom_of_the_channel_faces": {"bonds_to_insulator_anions": 2.375, "bonds_to_insulator_cations": 0.125, "bonds_along_the_face": 0.0, "share_with_under_four_bonds": 0.0}, "largest_force_left_ev_angstrom": 0.452, "quench_ps": 14.1, "structure_from_learned_potential": {"lattice_angstrom": [[12.012, 0.0, 0.0], [0.0, 12.012, 0.0], [0.0, 0.0, 31.526]], "sites_fractional": [["In", 0.0103, 0.9975, 0.4788], ["In", 0.236, 0.2879, 0.4801], ["In", 0.986, 0.5035, 0.479], ["In", 0.2867, 0.7688, 0.4757], ["In", 0.4883, 0.0204, 0.4949], ["In", 0.7664, 0.2824, 0.4755], ["In", 0.5029, 0.4643, 0.4825], ["In", 0.7562, 0.7767, 0.465], ["P", 0.1191, 0.3974, 0.4279], ["As", 0.3681, 0.139, 0.4373], ["P", 0.1318, 0.8703, 0.4309], ["As", 0.3956, 0.6206, 0.4327], ["P", 0.6285, 0.3768, 0.4257], ["As", 0.8881, 0.1335, 0.4311], ["P", 0.6132, 0.8996, 0.4321], ["As", 0.8748, 0.6298, 0.4245], ["In", 0.0111, 0.2564, 0.3809], ["In", 0.2503, 0.0054, 0.3843], ["In", 0.0107, 0.7535, 0.3802], ["In", 0.2533, 0.511, 0.3817], ["In", 0.5001, 0.2462, 0.3823], ["In", 0.7506, 0.0079, 0.3826], ["In", 0.5104, 0.7566, 0.3822], ["In", 0.7464, 0.5036, 0.3787], ["P", 0.125, 0.125, 0.3334], ["As", 0.375, 0.375, 0.3334], ["P", 0.125, 0.625, 0.3334], ["As", 0.375, 0.875, 0.3334], ["P", 0.625, 0.125, 0.3334], ["As", 0.875, 0.375, 0.3334], ["P", 0.625, 0.625, 0.3334], ["As", 0.875, 0.875, 0.3334], ["In", 0.004, 0.0, 0.2858], ["In", 0.246, 0.25, 0.2858], ["In", 0.004, 0.5, 0.2858], ["In", 0.246, 0.75, 0.2858], ["In", 0.504, 0.0, 0.2858], ["In", 0.746, 0.25, 0.2858], ["In", 0.504, 0.5, 0.2858], ["In", 0.746, 0.75, 0.2858], ["P", 0.125, 0.375, 0.2381], ["As", 0.375, 0.125, 0.2381], ["P", 0.125, 0.875, 0.2381], ["As", 0.375, 0.625, 0.2381], ["P", 0.625, 0.375, 0.2381], ["As", 0.875, 0.125, 0.2381], ["P", 0.625, 0.875, 0.2381], ["As", 0.875, 0.625, 0.2381], ["In", 0.004, 0.25, 0.1905], ["In", 0.246, 0.0, 0.1905], ["In", 0.004, 0.75, 0.1905], ["In", 0.246, 0.5, 0.1905], ["In", 0.504, 0.25, 0.1905], ["In", 0.746, 0.0, 0.1905], ["In", 0.504, 0.75, 0.1905], ["In", 0.746, 0.5, 0.1905], ["P", 0.125, 0.125, 0.1429], ["As", 0.375, 0.375, 0.1429], ["P", 0.125, 0.625, 0.1429], ["As", 0.375, 0.875, 0.1429], ["P", 0.625, 0.125, 0.1429], ["As", 0.875, 0.375, 0.1429], ["P", 0.625, 0.625, 0.1429], ["As", 0.875, 0.875, 0.1429], ["In", 0.0122, 0.9962, 0.096], ["In", 0.2429, 0.2485, 0.0941], ["In", 0.0067, 0.4947, 0.0933], ["In", 0.2424, 0.754, 0.0959], ["In", 0.5, 0.0009, 0.095], ["In", 0.7479, 0.252, 0.0959], ["In", 0.5071, 0.5, 0.0976], ["In", 0.748, 0.7458, 0.0963], ["P", 0.1211, 0.3631, 0.0425], ["As", 0.3653, 0.1164, 0.0439], ["P", 0.1312, 0.8786, 0.0444], ["As", 0.3829, 0.6325, 0.0541], ["P", 0.6319, 0.3822, 0.049], ["As", 0.8947, 0.1375, 0.0522], ["P", 0.6206, 0.8687, 0.05], ["As", 0.8816, 0.6299, 0.0456], ["In", 0.0189, 0.2154, 0.9897], ["In", 0.2415, 0.9994, 0.9875], ["In", 0.979, 0.7882, 0.9999], ["In", 0.2563, 0.5014, 0.0114], ["In", 0.4923, 0.2641, 0.0093], ["In", 0.7548, 0.0047, 0.0187], ["In", 0.5169, 0.7345, 0.0012], ["In", 0.7398, 0.5165, 0.0008], ["Zr", 0.8297, 0.8916, 0.9166], ["O", 0.3448, 0.5508, 0.9036], ["O", 0.7247, 0.2767, 0.8927], ["O", 0.5762, 0.8917, 0.6429], ["O", 0.0174, 0.2824, 0.691], ["Zr", 0.0097, 0.0077, 0.5914], ["O", 0.3534, 0.8527, 0.6725], ["O", 0.3772, 0.9269, 0.5925], ["La", 0.9433, 0.7163, 0.734], ["O", 0.7691, 0.4695, 0.8483], ["La", 0.447, 0.6117, 0.8258], ["O", 0.5029, 0.2504, 0.8453], ["Zr", 0.434, 0.419, 0.9243], ["O", 0.3108, 0.0595, 0.9263], ["O", 0.4419, 0.1082, 0.6478], ["O", 0.9415, 0.7469, 0.9367], ["O", 0.6867, 0.0811, 0.5987], ["O", 0.5843, 0.695, 0.8647], ["O", 0.8856, 0.3822, 0.5104], ["O", 0.1122, 0.2964, 0.5266], ["Zr", 0.7609, 0.6701, 0.6465], ["Zr", 0.6226, 0.3702, 0.8432], ["La", 0.0571, 0.6082, 0.6329], ["Zr", 0.8679, 0.387, 0.8981], ["O", 0.6766, 0.2416, 0.674], ["O", 0.3737, 0.6644, 0.7107], ["O", 0.4218, 0.7756, 0.9492], ["O", 0.5412, 0.9116, 0.735], ["O", 0.5272, 0.2344, 0.734], ["O", 0.7889, 0.5068, 0.9363], ["O", 0.059, 0.8371, 0.5723], ["O", 0.9361, 0.3146, 0.8408], ["O", 0.8077, 0.6958, 0.867], ["O", 0.7266, 0.5039, 0.6379], ["O", 0.5335, 0.3123, 0.606], ["Zr", 0.764, 0.001, 0.5435], ["O", 0.3285, 0.319, 0.8946], ["O", 0.9131, 0.1072, 0.5499], ["Zr", 0.0723, 0.221, 0.8218], ["O", 0.601, 0.9313, 0.5428], ["Zr", 0.6502, 0.2409, 0.5661], ["O", 0.2071, 0.154, 0.6739], ["O", 0.8194, 0.8023, 0.6819], ["O", 0.5896, 0.8802, 0.8221], ["O", 0.7332, 0.2918, 0.8014], ["O", 0.313, 0.4281, 0.7423], ["La", 0.5016, 0.875, 0.8895], ["O", 0.143, 0.6778, 0.7603], ["O", 0.0479, 0.9198, 0.7638], ["O", 0.6335, 0.3686, 0.5245], ["O", 0.3382, 0.7604, 0.8621], ["Zr", 0.1927, 0.745, 0.8219], ["O", 0.2739, 0.7403, 0.5432], ["O", 0.7995, 0.3032, 0.587], ["O", 0.5536, 0.0615, 0.9111], ["O", 0.1638, 0.9279, 0.8373], ["O", 0.1191, 0.0112, 0.5299], ["Zr", 0.7007, 0.2174, 0.7409], ["O", 0.2479, 0.5728, 0.8161], ["O", 0.0609, 0.1808, 0.6034], ["O", 0.6199, 0.6778, 0.688], ["O", 0.1462, 0.156, 0.87], ["Zr", 0.5173, 0.0022, 0.788], ["O", 0.2013, 0.6178, 0.9686], ["O", 0.6859, 0.8037, 0.9267], ["O", 0.6487, 0.6869, 0.5981], ["Zr", 0.5208, 0.0137, 0.5967], ["O", 0.1696, 0.5288, 0.694], ["Zr", 0.2254, 0.9909, 0.7775], ["La", 0.391, 0.4219, 0.578], ["La", 0.3792, 0.2804, 0.7804], ["O", 0.3769, 0.5848, 0.6217], ["O", 0.6512, 0.1412, 0.9985], ["La", 0.7177, 0.5319, 0.5596], ["O", 0.0109, 0.6286, 0.5233], ["O", 0.7839, 0.0572, 0.921], ["O", 0.4853, 0.4239, 0.6852], ["Zr", 0.3376, 0.5107, 0.6797], ["Zr", 0.9605, 0.9127, 0.8189], ["O", 0.8635, 0.9115, 0.9818], ["Zr", 0.1302, 0.2862, 0.6458], ["Zr", 0.8495, 0.4385, 0.7899], ["O", 0.0157, 0.3955, 0.6101], ["O", 0.1991, 0.8709, 0.938], ["O", 0.4975, 0.1314, 0.5512], ["O", 0.7089, 0.1469, 0.5144], ["Zr", 0.1675, 0.5033, 0.761], ["O", 0.1466, 0.6701, 0.8829], ["O", 0.1014, 0.0833, 0.9604], ["O", 0.9903, 0.9353, 0.8889], ["O", 0.8174, 0.1111, 0.722], ["Zr", 0.4147, 0.1521, 0.8912], ["La", 0.77, 0.9782, 0.6613], ["O", 0.8501, 0.9154, 0.588], ["O", 0.5128, 0.5591, 0.5408], ["Zr", 0.7081, 0.7553, 0.8126], ["La", 0.7827, 0.1205, 0.8426], ["Zr", 0.5161, 0.2632, 0.6683], ["O", 0.3693, 0.0765, 0.768], ["O", 0.3471, 0.9186, 0.505], ["La", 0.1855, 0.4594, 0.8748], ["O", 0.9098, 0.5848, 0.6778], ["O", 0.1493, 0.1447, 0.7726], ["La", 0.4699, 0.7223, 0.5788], ["La", 0.8473, 0.3715, 0.6592], ["O", 0.4222, 0.0287, 0.8465], ["O", 0.7734, 0.3827, 0.7332], ["O", 0.3925, 0.4097, 0.9858], ["O", 0.3624, 0.3829, 0.5075], ["Zr", 0.6622, 0.1627, 0.937], ["O", 0.0054, 0.4744, 0.7727], ["O", 0.8018, 0.9251, 0.8517], ["O", 0.8837, 0.663, 0.5984], ["O", 0.1796, 0.3563, 0.8108], ["O", 0.8356, 0.8265, 0.7813], ["Zr", 0.9741, 0.6677, 0.8835], ["O", 0.5682, 0.4805, 0.8909], ["O", 0.2782, 0.3769, 0.6389], ["O", 0.9559, 0.0188, 0.6522], ["O", 0.1786, 0.9824, 0.6133], ["O", 0.869, 0.8942, 0.5028], ["O", 0.954, 0.0881, 0.814], ["O", 0.9931, 0.5043, 0.8878], ["O", 0.5856, 0.6757, 0.7797], ["Zr", 0.1407, 0.004, 0.9], ["Zr", 0.6825, 0.6329, 0.9094], ["O", 0.0994, 0.7498, 0.6797], ["Zr", 0.9234, 0.7527, 0.5471], ["O", 0.7721, 0.6897, 0.5209], ["La", 0.0223, 0.0891, 0.7147], ["Zr", 0.9744, 0.2797, 0.5598], ["Zr", 0.2911, 0.0148, 0.657], ["O", 0.5123, 0.2604, 0.9401], ["O", 0.2904, 0.8291, 0.7762], ["Zr", 0.272, 0.7157, 0.9263], ["Zr", 0.235, 0.7767, 0.7136], ["La", 0.6219, 0.5286, 0.7321], ["O", 0.0163, 0.7474, 0.8276], ["O", 0.9383, 0.2995, 0.9429], ["O", 0.6499, 0.0967, 0.787], ["O", 0.5295, 0.4426, 0.7971], ["O", 0.2097, 0.9584, 0.7128], ["O", 0.6146, 0.6139, 0.971], ["Zr", 0.5084, 0.8033, 0.6919], ["O", 0.7942, 0.5917, 0.7745], ["Zr", 0.2308, 0.9007, 0.5563]]}, "structure_after_r2scan": {"lattice_angstrom": [[12.012, 0.0, 0.0], [0.0, 12.012, 0.0], [0.0, 0.0, 31.526]], "sites_fractional": [["In", 0.011, 0.9958, 0.4859], ["In", 0.2315, 0.2707, 0.4784], ["In", 0.9862, 0.4913, 0.4813], ["In", 0.2848, 0.7619, 0.4764], ["In", 0.4936, 0.0016, 0.497], ["In", 0.7631, 0.27, 0.479], ["In", 0.4972, 0.45, 0.4829], ["In", 0.7621, 0.7679, 0.4654], ["P", 0.1192, 0.3915, 0.428], ["As", 0.3713, 0.1269, 0.4384], ["P", 0.1291, 0.8679, 0.433], ["As", 0.3954, 0.6151, 0.4334], ["P", 0.6291, 0.3695, 0.4266], ["As", 0.8903, 0.1281, 0.4338], ["P", 0.6158, 0.8914, 0.4328], ["As", 0.8792, 0.6208, 0.4246], ["In", 0.0077, 0.2529, 0.382], ["In", 0.2479, 0.0011, 0.3856], ["In", 0.0103, 0.7522, 0.3813], ["In", 0.2517, 0.5091, 0.3825], ["In", 0.4968, 0.2423, 0.3833], ["In", 0.7508, 0.0067, 0.3843], ["In", 0.5082, 0.7533, 0.383], ["In", 0.7439, 0.5005, 0.3797], ["P", 0.125, 0.125, 0.3334], ["As", 0.375, 0.375, 0.3334], ["P", 0.125, 0.625, 0.3334], ["As", 0.375, 0.875, 0.3334], ["P", 0.625, 0.125, 0.3334], ["As", 0.875, 0.375, 0.3334], ["P", 0.625, 0.625, 0.3334], ["As", 0.875, 0.875, 0.3334], ["In", 0.004, 0.0, 0.2858], ["In", 0.246, 0.25, 0.2858], ["In", 0.004, 0.5, 0.2858], ["In", 0.246, 0.75, 0.2858], ["In", 0.504, 0.0, 0.2858], ["In", 0.746, 0.25, 0.2858], ["In", 0.504, 0.5, 0.2858], ["In", 0.746, 0.75, 0.2858], ["P", 0.125, 0.375, 0.2381], ["As", 0.375, 0.125, 0.2381], ["P", 0.125, 0.875, 0.2381], ["As", 0.375, 0.625, 0.2381], ["P", 0.625, 0.375, 0.2381], ["As", 0.875, 0.125, 0.2381], ["P", 0.625, 0.875, 0.2381], ["As", 0.875, 0.625, 0.2381], ["In", 0.004, 0.25, 0.1905], ["In", 0.246, 0.0, 0.1905], ["In", 0.004, 0.75, 0.1905], ["In", 0.246, 0.5, 0.1905], ["In", 0.504, 0.25, 0.1905], ["In", 0.746, 0.0, 0.1905], ["In", 0.504, 0.75, 0.1905], ["In", 0.746, 0.5, 0.1905], ["P", 0.125, 0.125, 0.1429], ["As", 0.375, 0.375, 0.1429], ["P", 0.125, 0.625, 0.1429], ["As", 0.375, 0.875, 0.1429], ["P", 0.625, 0.125, 0.1429], ["As", 0.875, 0.375, 0.1429], ["P", 0.625, 0.625, 0.1429], ["As", 0.875, 0.875, 0.1429], ["In", 0.0101, 0.9969, 0.095], ["In", 0.2434, 0.2459, 0.0932], ["In", 0.0045, 0.4955, 0.092], ["In", 0.2438, 0.7514, 0.0946], ["In", 0.4993, 0.9991, 0.0937], ["In", 0.7477, 0.2514, 0.0951], ["In", 0.5082, 0.4985, 0.0959], ["In", 0.7479, 0.7448, 0.0946], ["P", 0.1159, 0.3563, 0.0419], ["As", 0.3577, 0.1064, 0.0422], ["P", 0.1228, 0.8722, 0.0429], ["As", 0.3843, 0.6305, 0.0511], ["P", 0.6285, 0.3748, 0.0459], ["As", 0.8862, 0.1305, 0.0493], ["P", 0.6158, 0.8631, 0.0472], ["As", 0.8778, 0.6276, 0.0424], ["In", 0.013, 0.2048, 0.9874], ["In", 0.2324, 0.9834, 0.9848], ["In", 0.9712, 0.7881, 0.9942], ["In", 0.2555, 0.4927, 0.0121], ["In", 0.4884, 0.2504, 0.0073], ["In", 0.7459, 0.0006, 0.0131], ["In", 0.5164, 0.7287, 0.9948], ["In", 0.734, 0.5128, 0.9974], ["Zr", 0.8016, 0.8661, 0.9108], ["O", 0.3241, 0.5304, 0.9051], ["O", 0.7052, 0.2602, 0.8909], ["O", 0.5867, 0.8696, 0.6442], ["O", 0.0081, 0.2596, 0.6938], ["Zr", 0.0182, 0.9861, 0.5956], ["O", 0.3692, 0.8325, 0.683], ["O", 0.3908, 0.8858, 0.5931], ["La", 0.9331, 0.6842, 0.733], ["O", 0.7496, 0.4608, 0.8494], ["La", 0.4266, 0.6228, 0.808], ["O", 0.4641, 0.2615, 0.8434], ["Zr", 0.415, 0.3987, 0.9227], ["O", 0.2981, 0.0253, 0.9217], ["O", 0.441, 0.0817, 0.6487], ["O", 0.9219, 0.733, 0.9339], ["O", 0.6894, 0.0578, 0.6012], ["O", 0.5762, 0.6693, 0.8515], ["O", 0.8845, 0.3725, 0.5132], ["O", 0.1068, 0.272, 0.5246], ["Zr", 0.7538, 0.6502, 0.6423], ["Zr", 0.5975, 0.3647, 0.8398], ["La", 0.0524, 0.5799, 0.6309], ["Zr", 0.8504, 0.3682, 0.8966], ["O", 0.6665, 0.2271, 0.675], ["O", 0.3542, 0.6232, 0.7154], ["O", 0.4039, 0.7662, 0.9471], ["O", 0.5849, 0.9246, 0.7284], ["O", 0.5134, 0.2038, 0.7345], ["O", 0.7818, 0.4967, 0.9329], ["O", 0.0665, 0.8204, 0.574], ["O", 0.9167, 0.2882, 0.8403], ["O", 0.7925, 0.6885, 0.8657], ["O", 0.7241, 0.483, 0.6319], ["O", 0.5305, 0.2883, 0.6067], ["Zr", 0.7673, 0.9801, 0.5464], ["O", 0.2952, 0.2993, 0.8979], ["O", 0.9242, 0.0837, 0.5501], ["Zr", 0.058, 0.1974, 0.8224], ["O", 0.6088, 0.9125, 0.543], ["Zr", 0.6506, 0.2166, 0.5688], ["O", 0.2031, 0.1352, 0.6811], ["O", 0.8024, 0.7747, 0.6828], ["O", 0.5548, 0.8688, 0.8161], ["O", 0.7135, 0.2863, 0.8011], ["O", 0.2946, 0.3934, 0.7425], ["La", 0.4777, 0.8585, 0.8854], ["O", 0.1295, 0.6543, 0.759], ["O", 0.049, 0.899, 0.7668], ["O", 0.6359, 0.3412, 0.5253], ["O", 0.3236, 0.7378, 0.8617], ["Zr", 0.1722, 0.7211, 0.8222], ["O", 0.2791, 0.7245, 0.5427], ["O", 0.8043, 0.2747, 0.5881], ["O", 0.5221, 0.0523, 0.8943], ["O", 0.1535, 0.8995, 0.8397], ["O", 0.1282, 0.9964, 0.5347], ["Zr", 0.6896, 0.205, 0.741], ["O", 0.2334, 0.551, 0.8146], ["O", 0.0646, 0.1616, 0.6064], ["O", 0.5955, 0.6489, 0.6754], ["O", 0.1335, 0.1333, 0.8703], ["Zr", 0.5119, 0.9958, 0.7779], ["O", 0.1879, 0.6021, 0.9693], ["O", 0.6522, 0.787, 0.9196], ["O", 0.6536, 0.671, 0.5917], ["Zr", 0.5233, 0.985, 0.5989], ["O", 0.1519, 0.4806, 0.6918], ["Zr", 0.2248, 0.9631, 0.7803], ["La", 0.3853, 0.3914, 0.5776], ["La", 0.3414, 0.2344, 0.7753], ["O", 0.3542, 0.5511, 0.6223], ["O", 0.6336, 0.1263, 0.9907], ["La", 0.7199, 0.5111, 0.556], ["O", 0.0207, 0.6136, 0.5254], ["O", 0.7487, 0.0305, 0.9144], ["O", 0.4772, 0.4008, 0.687], ["Zr", 0.3247, 0.4774, 0.6806], ["Zr", 0.9454, 0.8917, 0.8163], ["O", 0.8448, 0.9004, 0.9749], ["Zr", 0.127, 0.2671, 0.6505], ["Zr", 0.8287, 0.4313, 0.7902], ["O", 0.018, 0.3742, 0.6118], ["O", 0.1704, 0.8472, 0.9382], ["O", 0.5001, 0.1067, 0.5536], ["O", 0.7136, 0.1255, 0.5165], ["Zr", 0.1507, 0.4767, 0.7605], ["O", 0.1278, 0.6508, 0.8826], ["O", 0.0909, 0.0679, 0.9588], ["O", 0.9636, 0.9243, 0.8846], ["O", 0.8094, 0.1007, 0.7244], ["Zr", 0.3744, 0.1408, 0.8844], ["La", 0.7653, 0.9591, 0.6664], ["O", 0.8591, 0.8937, 0.5891], ["O", 0.5095, 0.5319, 0.5426], ["Zr", 0.6931, 0.7542, 0.8071], ["La", 0.7753, 0.1094, 0.8409], ["Zr", 0.5047, 0.2398, 0.6685], ["O", 0.3625, 0.0312, 0.748], ["O", 0.3461, 0.9101, 0.5055], ["La", 0.1694, 0.4416, 0.8738], ["O", 0.8981, 0.5607, 0.6764], ["O", 0.1581, 0.1219, 0.7767], ["La", 0.465, 0.6897, 0.586], ["La", 0.8423, 0.3528, 0.6597], ["O", 0.3672, 0.0459, 0.8296], ["O", 0.761, 0.3723, 0.7326], ["O", 0.3882, 0.3994, 0.9849], ["O", 0.3573, 0.3658, 0.506], ["Zr", 0.6297, 0.1423, 0.9286], ["O", 0.9829, 0.4699, 0.7717], ["O", 0.7755, 0.9019, 0.8446], ["O", 0.8846, 0.6445, 0.5976], ["O", 0.1537, 0.3365, 0.8082], ["O", 0.8286, 0.8113, 0.7762], ["Zr", 0.9545, 0.6461, 0.8824], ["O", 0.5548, 0.4617, 0.893], ["O", 0.285, 0.3357, 0.6405], ["O", 0.9574, 0.9973, 0.6559], ["O", 0.192, 0.9615, 0.6185], ["O", 0.8722, 0.88, 0.5034], ["O", 0.9448, 0.0691, 0.8082], ["O", 0.9751, 0.4827, 0.8817], ["O", 0.5716, 0.7004, 0.7602], ["Zr", 0.1192, 0.9783, 0.8996], ["Zr", 0.6638, 0.6065, 0.9015], ["O", 0.1057, 0.7156, 0.6773], ["Zr", 0.9286, 0.7379, 0.5479], ["O", 0.7843, 0.6711, 0.5187], ["La", 0.0162, 0.0697, 0.7188], ["Zr", 0.9761, 0.2568, 0.5618], ["Zr", 0.2919, 0.9969, 0.6676], ["O", 0.4834, 0.2364, 0.9374], ["O", 0.2858, 0.797, 0.7789], ["Zr", 0.2568, 0.6956, 0.9258], ["Zr", 0.2326, 0.749, 0.7146], ["La", 0.61, 0.5138, 0.7262], ["O", 0.9973, 0.7258, 0.8265], ["O", 0.9325, 0.2863, 0.9399], ["O", 0.6409, 0.0901, 0.79], ["O", 0.5317, 0.4595, 0.7943], ["O", 0.196, 0.9256, 0.7148], ["O", 0.6083, 0.6035, 0.9657], ["Zr", 0.527, 0.7908, 0.6981], ["O", 0.7697, 0.5831, 0.7746], ["Zr", 0.2385, 0.8823, 0.5598]]}, "definitions": "The barrier for holes is the channel's valence edge less the insulator's, and that for electrons is the insulator's conduction edge less the channel's. By our own rule, the glass's valence edge passes over one filled level for every 20 anions, which in oxides usually puts it 0.2 to 0.7 eV under the highest, and with nitrogen can put it further. Its conduction edge passes over up to as many empty levels that are spread over fewer than ten atoms.", "run_times": ["r²SCAN and HSE06 on the channel's crystal in our DFT code (8 atoms): 118 s on 16 vCPUs (AMD EPYC).", "melt, quench and vibrations of the glass with PET-MAD, 6 runs (97 atoms): 1,274 to 2,112 s each on 4 vCPUs (AMD EPYC, Intel Xeon).", "r²SCAN relaxation of the glass in our DFT code, 6 runs (97 atoms): 145 to 419 s each on 16 vCPUs (AMD EPYC).", "levels of the glass in our DFT code, once with HSE06 and twice with dielectric-dependent PBE0, 6 runs (97 atoms): 240 to 477 s each on 16 vCPUs (AMD EPYC, Intel Xeon).", "melt and quench of the insulator on the channel with PET-MAD, 10 runs (234 atoms): 1,081 to 1,976 s each on 16 vCPUs (AMD EPYC).", "r²SCAN relaxation of the stack in our DFT code, 10 runs (234 atoms): 307 to 572 s each on 16 vCPUs (AMD EPYC, Intel Xeon)."]}